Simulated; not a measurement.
{"formula": "Na3WO4Cl", "space_group": "P4/nmm", "property": "electric field gradients and quadrupole couplings", "method": {"name": "r²SCAN", "program": "dft", "known_error": "In our tests on 74 crystals, 83 quadrupole couplings of various elements lay typically 10% from the measured ones, and within 25% four times in five, though small ones can be far off."}, "notes": ["The gradients are for atoms at rest. Vzz is the tensor's principal value of largest size. A coupling is the size of eQVzz/h, for the isotope's tabulated quadrupole moment Q (Stone, IAEA, INDC(NDS)-0833, 2021). A site's number counts its element's sites in the structure's order.", "Spin–orbit coupling is left out, which can move the gradients at and beside W. In our tests it moved some heavy elements' by next to nothing, and Bi's in Bi₂Se₃ by over half.", "We haven't compared a gradient at W with measurement, so the known error doesn't cover it.", "The remaining notes are on the crystal's structure and ground state.", "In a wide-gap oxide of Ti, V, Nb, Ta, Mo or W, the gap in r²SCAN is typically 0 to 15% below the measured edge of absorption, by our tests."], "caution": "Some of these results are doubtful; see the notes after them.", "structure": {"origin_choice": 2, "cell": {"a": 7.466, "c": 5.31}, "sites": [["Na", "2c", 0.25, 0.25, 0.3536], ["Na", "4d", 0, 0, 0], ["W", "2b", 0.75, 0.25, 0.5], ["O", "8i", 0.25, 0.5593, 0.298], ["Cl", "2c", 0.25, 0.25, 0.8386]], "relaxed_in": "r²SCAN", "starting_structure": "a measured one from the Crystallography Open Database"}, "values": {"sites": {"Na1": {"Vzz_1e21_V_per_m2": 0.56, "asymmetry": 0.0, "isotope": "23Na", "quadrupole_coupling_size_MHz": 1.41, "highest_NQR_line_MHz": 0.707}, "Na2": {"Vzz_1e21_V_per_m2": -0.57, "asymmetry": 0.62, "isotope": "23Na", "quadrupole_coupling_size_MHz": 1.44, "highest_NQR_line_MHz": 0.765}, "W": {"Vzz_1e21_V_per_m2": -11.5, "asymmetry": 0.0}, "O": {"Vzz_1e21_V_per_m2": 1.4, "asymmetry": 0.91, "isotope": "17O", "quadrupole_coupling_size_MHz": 0.865, "highest_NQR_line_MHz": 0.232}, "Cl": {"Vzz_1e21_V_per_m2": -2.06, "asymmetry": 0.0, "Vzz_axis": "along c (towards a neighbouring Na)", "isotope": "35Cl", "quadrupole_coupling_size_MHz": 4.06, "highest_NQR_line_MHz": 2.03}}}, "ground_state": {"method": "r²SCAN", "program": "dft", "energy_above_hull_meV_per_atom": 3, "magnetic_order": "none"}, "notes_on_the_results": {"notes": ["By Löwdin's projections, Cl's p orbital along the axis of Vzz holds 1.93 electrons, and the two across it 1.92 each on average. These counts move charge from anions to cations, so they compare only between sites with like neighbours, and to about 0.03 electron. In our tests an imbalance of under 0.2 electron followed the gradient poorly.", "Where the asymmetry is near 1, Vzz's sign and axis say little."]}, "run_times": {"this_property": ["r²SCAN single point with electric field gradients (18 atoms, 175 k-points): 14 s on 4 vCPUs (AMD EPYC).", "r²SCAN single point (18 atoms, 175 k-points): 22 s on 4 vCPUs (AMD EPYC).", "Together these used 2.4 vCPU-minutes."]}}